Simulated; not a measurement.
{"formula": "La2RhSi", "space_group": "Amm2", "property": "optical response and colour of a metal", "method": {"name": "r²SCAN", "program": "dft", "known_error": "In our tests on 21 metals, its reflectance near 633 nm missed the measured one by 4 percentage points in the median, but by 19 to 28 in copper, TiN and AuAl₂, and in an earlier test by 38 in VN."}, "notes": ["The spectrum is that of independent particles, without local fields or spin–orbit coupling. The free electrons' damping isn't calculated, but taken as 0.1 eV. The transitions between bands are smeared by 0.1 eV, and their lifetimes, which would smooth peaks and dips, are left out.", "A reflectance is a flat surface's at normal incidence, and the colour is that of its mirror reflection in daylight. They and ε are means over polarisations. The film is free-standing and has that mean ε, and the sunlight is AM1.5G. The sphere is far smaller than the wavelength, and a value for a range is a mean over photon energy.", "r²SCAN misplaces the f levels of La, so the transitions from or to them are unreliable.", "The lowest plasmon is taken as the first energy at which ε₁ rises through zero with an ε₂ under 2, or under 5 if that zero is sharp. The strongest peak of energy loss can lie far higher. Over 8 eV ε₁ often grazes zero, so the plasmon can be many eV wide, and another zero could have counted. Its energy hasn't been tested against measurement."], "values": {"unscreened_plasma_energy_of_free_electrons_eV": 2.96, "least_unscreened_plasma_energy_over_polarisations_eV": 2.14, "polarisation_of_plasmon_and_onset": "along b", "lowest_plasmon_eV": 12.53, "interband_onset_eV": null, "reflectance_percent": {"450 nm": 48, "550 nm": 53, "633 nm": 54, "650 nm": 54}, "permittivity_at_633_nm": {"ε1": 1.6, "ε2": 21}, "interband_ε2": {"0.5 eV": 48, "0.75 eV": 41, "1 eV": 35, "1.25 eV": 30, "1.5 eV": 24, "2 eV": 21, "3 eV": 12, "5 eV": 7.9}, "colour_CIELAB": {"L*": 78, "a*": -1, "b*": 4, "C*": 4}, "sunlight_absorbed_by_an_opaque_piece_percent": 44, "daylight_through_a_10_nm_film_percent": 23, "width_of_hyperbolic_range_eV": 0.0, "absorption_of_a_small_sphere_in_water_um2_per_um3": {"400 to 700 nm": 17, "700 to 1350 nm": 5.4}, "mean_interband_ε2_from_800_to_2500_nm": 35}, "structure": {"cell": {"a": 4.297, "b": 4.497, "c": 10.39}, "sites": [["La", "2a", 0, 0, 0], ["La", "2b", 0.5, 0, 0.288], ["Rh", "2a", 0, 0, 0.7143], ["Si", "2b", 0.5, 0, 0.5886]], "relaxed_in": "r²SCAN", "starting_structure": "a calculated one from the Alexandria database"}, "ground_state": {"method": "r²SCAN", "program": "dft", "energy_above_hull_meV_per_atom": 49, "magnetic_order": "none"}, "notes_on_the_results": {"notes": ["The free electrons' plasma energy is 2.96 eV (3.3 along a, 3.3 along b and 2.1 along c). The plasmon is given for light polarised along b, where the crystal conducts best. That polarisation's ε₁ first rises through zero at 1.60 eV, but with an ε₂ of 16 that is too damped to count as a plasmon. The lowest zero that is sharp, or has little loss, is the plasmon at 12.53 eV.", "For light polarised along b, the ε₂ of the transitions between bands is already over 1 at 0.3 eV, the lowest energy that is looked at, so no onset is given. A clear window, in which it stays under 1 just above the plasmon, is looked for only where the plasmon lies under 5 eV.", "At 633 nm, by axis, ε is −2.4 + 15i along a, 2.2 + 18i along b and 5.2 + 31i along c. Depending on the polarisation, it reflects 53% along a, 50% along b and 58% along c, a contrast of 8 points.", "The absorption of a small sphere of it in water has no strong, clear peak between 0.5 and 5 eV, but rises to 65 μm² per μm³ by 5 eV. The sphere's plasmon needs ε₁ near −3.5 and a small ε₂.", "From 0.3 eV, the lowest energy that is looked at, to 2.08 eV, ε₁ is negative for one polarisation and positive for another, and that is the widest of several such stretches. But to count as hyperbolic it has to be larger in size than ε₂ in both, and no such range is 0.05 eV wide. Within that stretch it comes nearest at 0.33 eV, where ε is −53 + 86i along a, −49 + 85i along b and 24 + 35i along c."]}, "run_times": {"this_property": ["r²SCAN single point with independent-particle optics (4 atoms, 600 k-points, 300-point k-mesh for the optics, 81 bands, k·p interpolation between the k-points): 55 s on 4 vCPUs (AMD EPYC)."]}}